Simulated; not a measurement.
{"formula": "Ba2GeS4", "space_group": "Pnma", "property": "Seebeck coefficient against doping and temperature", "of": {"carriers": "holes"}, "method": {"name": "Boltzmann equation at a constant relaxation time, on r²SCAN's bands with spin–orbit coupling and without rVV10", "program": "The DFT code and BoltzTraP2 26.3.1", "known_error": "In our only tests with gaps over 1 eV in r²SCAN, on three oxides and TiCoSb, whose gaps reach 2.2 eV, it fell short of all 14 measured coefficients, typically by a third. Our checks add no k-points between the lines that a note describes, so a value can occasionally be off by several times what they show, above all where many bands cross near an edge, as in a supercell."}, "notes": ["Each mass is that of one parabolic band with as many holes and the same conductivity or Seebeck coefficient.", "The values without an axis are for grains of all orientations side by side.", "While one sign of carrier conducts, the coefficient depends on how the relaxation time changes with energy, and not on its length. The second set of values has scattering in proportion to the density of states, which in doped crystals missed measurements by more, nearly always falling short, and sometimes had the wrong sign.", "The highest power factor is sought among the dopings of 10¹⁷ to 10²¹ per cm³ that give the coefficient the carriers' own sign, and leave the Fermi level within 0.5 eV of the gap.", "Doping only moves the Fermi level in the static crystal's bands, which is crude at 10²¹ per cm³. Phonon drag and polarons are left out, and whether the crystal can be so doped or so heated isn't calculated.", "The remaining notes are on the crystal's structure and ground state.", "A real form can lie above another if it is made at high pressure or temperature. DFT can also misrank two forms, as r²SCAN puts rutile above anatase, and hcp Co above bcc.", "The gap in r²SCAN+rVV10 is typically 20 to 30% too narrow, by our tests."], "structure": {"cell": {"a": 8.963, "b": 6.831, "c": 12.279}, "sites": [["Ba", "4c", 0.0186, 0.25, 0.1704], ["Ba", "4c", 0.3738, 0.25, 0.9179], ["Ge", "4c", 0.2725, 0.25, 0.5754], ["S", "4c", 0.0161, 0.25, 0.9048], ["S", "4c", 0.1877, 0.25, 0.4062], ["S", "8d", 0.1743, 0.5131, 0.6471]], "relaxed_in": "r²SCAN+rVV10", "starting_structure": "a measured one from the Crystallography Open Database"}, "values": {"net_doping_per_cm3": [1e+18, 1e+19, 1e+20, 1e+21], "seebeck_coefficient_microvolt_per_K": {"300 K": [578, 382, 206, 84], "600 K": [702, 504, 311, 139], "900 K": [758, 560, 363, 175]}, "seebeck_coefficient_with_scattering_by_density_of_states_microvolt_per_K": {"300 K": [485, 289, 111, 31], "600 K": [604, 406, 215, 70], "900 K": [675, 477, 281, 108]}, "seebeck_coefficient_by_axis_microvolt_per_K": {"a": {"300 K": [606, 413, 259, 143], "600 K": [769, 571, 376, 182], "900 K": [802, 603, 405, 204]}, "b": {"300 K": [575, 379, 202, 71], "600 K": [691, 493, 299, 126], "900 K": [746, 547, 350, 163]}, "c": {"300 K": [588, 392, 218, 114], "600 K": [734, 536, 343, 172], "900 K": [792, 594, 397, 207]}}, "conductivity_over_relaxation_time_1e18_per_ohm_m_s": {"300 K": [0.032, 0.32, 3.0, 22], "600 K": [0.023, 0.23, 2.3, 19], "900 K": [0.018, 0.18, 1.8, 15]}, "conductivity_over_relaxation_time_by_axis_1e18_per_ohm_m_s": {"a": {"300 K": [0.0049, 0.048, 0.46, 6.6], "600 K": [0.0058, 0.058, 0.58, 6.5], "900 K": [0.0058, 0.058, 0.58, 5.8]}, "b": {"300 K": [0.082, 0.81, 7.6, 51], "600 K": [0.056, 0.56, 5.4, 41], "900 K": [0.041, 0.41, 4.0, 33]}, "c": {"300 K": [0.0096, 0.096, 0.91, 7.9], "600 K": [0.0083, 0.083, 0.82, 7.8], "900 K": [0.0075, 0.075, 0.74, 7.1]}}, "fermi_level_below_the_valence_band_top_eV": {"300 K": [-0.1, -0.04, 0.03, 0.13], "600 K": [-0.28, -0.16, -0.04, 0.11], "900 K": [-0.5, -0.32, -0.14, 0.07]}, "conductivity_mass_in_electron_masses": {"300 K": [0.88, 0.88, 0.95, 1.3], "600 K": [1.2, 1.2, 1.2, 1.5], "900 K": [1.6, 1.6, 1.6, 1.8]}, "seebeck_mass_in_electron_masses": {"300 K": [1.9, 1.9, 2.2, 2.9], "600 K": [2.5, 2.5, 2.6, 2.7], "900 K": [2.6, 2.6, 2.6, 2.6]}, "highest_power_factor_over_relaxation_time_1e10_W_per_m_K2_s": {"300 K": 17, "600 K": 37, "900 K": 47}, "doping_at_that_power_factor_per_cm3": {"300 K": 5e+20, "600 K": 7e+20, "900 K": 1e+21}, "seebeck_coefficient_at_that_power_factor_microvolt_per_K": {"300 K": 117, "600 K": 163, "900 K": 178}, "gap_of_these_bands_eV": 2.75}, "ground_state": {"method": "r²SCAN+rVV10", "program": "dft", "energy_above_hull_meV_per_atom": 15, "magnetic_order": "none"}, "notes_on_the_results": {"notes": ["The bands have a gap of 2.75 eV, against a gap of 2.76 eV without spin–orbit coupling.", "The sums count the calculated bands' states within 1.2 eV of the band edges, with BoltzTraP2's limit on the Fermi function's argument (fd._FD_XMAX) set to 60. For the second set, our script finds the mean squared velocity at each energy in bins of 0.005 meV, on up to eight randomly shifted k-meshes.", "BoltzTraP2 interpolated the bands from 477 k-points that symmetry leaves distinct, and misses further points near the edges by about 2 meV. The crystal's lattice planes lie up to 12.3 Å apart, so each k-point near a band edge was put on a line of 16 across the zone, at right angles to those planes. As a check, the sums were repeated with lines of half as many, and with a Fourier series that is smoother from one line to the next, each time with other random shifts. That changes the given tables of Seebeck coefficients and conductivities by 4% or less, with a coefficient's size taken as at least 86 μV/K and at most 500.", "The remaining notes are on the crystal's structure and ground state.", "The crystal lies 15 meV per atom above another structure of this formula, one built by analogy with a form of Sr₂GeS₄, in space group P2_1/m."]}, "run_times": {"this_property": ["r²SCAN single point (28 atoms, 18 k-points): 24 s on 4 vCPUs (AMD EPYC).", "r²SCAN single point (28 atoms, 48 k-points): 8 s on 16 vCPUs (AMD EPYC).", "r²SCAN single point with band energies, 2 runs (28 atoms, 18 k-points): 13 s (bands at 19 k-points) and 22 s (bands at 44 k-points) on 16 vCPUs (AMD EPYC).", "r²SCAN+SOC single point with band energies, 3 runs (28 atoms, 18 k-points): from 41 s (bands at 16 k-points) to 2.7 min (bands at 85 k-points) on 16 vCPUs, summing to 5.6 min.", "r²SCAN+SOC single point with band energies, 2 runs (28 atoms, 18 k-points, bands at 165 k-points): 3.4 to 4.5 min each on 16 vCPUs (Intel Xeon).", "BoltzTraP2, band interpolation and Boltzmann transport, 3 runs (28 atoms, 25 bands): from 13 s (252 irreducible k-points) to 17 s (477 irreducible k-points) on 4 vCPUs (Intel Xeon), summing to 45 s.", "Together these used 3.9 vCPU-hours."]}}